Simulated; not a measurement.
{"formula": "Sr2NiO4", "space_group": "Fd-3m", "property": "Bader charges", "method": {"name": "r²SCAN+U (U = 2.4 eV on Ni), with Bader's analysis of the density", "program": "our DFT code", "known_error": "In our tests on over 100 crystals, our DFT code's and VASP's mean charges of an element differed by 0.01 e in the median, and by about 0.3 e at most, in perchlorates, where our DFT code's match a calculation with all the electrons."}, "notes": ["A Bader charge is not an oxidation state: in a salt it's usually smaller, and in an alloy it also counts how the atoms share the space.", "Our own script averages the atoms' charges, and gives any maximum of the density on a bond between two like atoms of a non-metal or metalloid to those atoms.", "Electrons between the atoms, as in an electride, count as an atom's unless the density has a maximum there.", "The remaining notes are on the crystal's structure and ground state.", "r²SCAN+U can choose the wrong magnetic order, or give one to a crystal that really has none."], "caution": "The crystal's structure or ground state is in some doubt; see the notes after the results.", "values": {"mean_charges_e": {"Sr": 1.57, "Ni": 1.57, "O": -1.18}, "mean_basin_volumes_Å3": {"Sr": 16.2, "Ni": 10.1, "O": 16.2}}, "structure": {"origin_choice": 2, "cell": {"a": 9.508}, "sites": [["Sr", "16c", 0, 0, 0], ["Ni", "8b", 0.375, 0.375, 0.375], ["O", "32e", 0.2619, 0.2619, 0.2619]], "relaxed_in": "r²SCAN+U (U = 2.4 eV on Ni)", "starting_structure": "a calculated one from the Open Quantum Materials Database"}, "ground_state": {"method": "r²SCAN+U", "program": "our DFT code", "energy_above_hull_meV_per_atom": 444, "magnetic_order": "ferromagnetic"}, "notes_on_the_results": {"notes": ["The remaining notes are on the crystal's structure and ground state.", "Another structure of this formula, one built by analogy with a form of Sr₂FeO₄, in space group I4/mmm, lies 411 meV per atom below the crystal.", "The Ni ions lie on a symmetry axis and, by a rough count from the net moment, may have their d level partly filled. Uniform strains that split it led to no clearly lower state, but no run started from a Jahn–Teller distortion that alternates from ion to ion. So r²SCAN+U could have missed a gap that needs such a distortion, or an order of the orbitals or charges.", "The crystal comes out as a metal with its U, which suits insulators: a U favours moments, and an order of charges or orbitals that would open a gap can be missed."]}, "run_times": {"this_property": ["Our DFT code, r²SCAN+U single point with Bader charges (14 atoms, 8×8×8 k-mesh, spin-polarised): 16 s on 16 vCPUs (AMD EPYC)."]}}